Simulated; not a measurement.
{"material": "amorphous Ge₈Se₆₅Te₂₇", "nominal_atomic_percent": {"Ge": 8.0, "Se": 65.0, "Te": 27.0}, "how_its_cells_were_made": "A learned potential (a NEP) cooled 6 melts of about 100 atoms (starting temperature 1200 K) at 0.7 K/ps, under 0.3 GPa, and another, PET-MAD, annealed them. VASP, in r²SCAN+rVV10 without spin, then relaxed each glass's atoms and volume at 0 K. The melts were cooled under a load, which was chosen to bring six trial glasses near their measured densities. So fast a quench leaves more disorder than a real glass has, and the composition may really crystallise or unmix.", "cell": "Number 3 of 5. One cell's values scatter about the glass's.", "atoms_in_the_cell": {"Ge": 8, "Se": 65, "Te": 27}, "structure": {"method": "A learned potential's quench, last relaxed in r²SCAN+rVV10 by our DFT code.", "cubic_cell_side_angstrom": 14.792, "positions_angstrom": {"Ge": [[6.04, 9.43, 10.71], [4.74, 2.38, 1.83], [3.13, 8.34, 0.47], [12.61, 8.13, 10.84], [5.03, 6.36, 9.33], [0.52, 7.98, 13.1], [8.08, 4.34, 1.29], [3.32, 5.44, 2.98]], "Se": [[2.29, 0.31, 9.8], [7.0, 0.12, 12.62], [5.07, 7.35, 11.49], [13.67, 9.87, 9.6], [13.05, 5.92, 1.88], [2.18, 6.57, 14.02], [7.24, 6.46, 0.46], [8.83, 11.81, 11.25], [11.55, 13.64, 3.26], [6.91, 7.86, 4.56], [6.52, 9.17, 8.38], [10.72, 11.22, 9.96], [14.61, 13.99, 0.04], [3.29, 4.78, 8.98], [5.18, 3.4, 12.14], [1.51, 2.59, 6.87], [11.39, 9.11, 12.67], [8.45, 2.03, 9.05], [3.84, 11.53, 1.82], [1.88, 13.48, 13.58], [14.74, 7.6, 2.0], [9.35, 1.05, 2.91], [10.88, 7.19, 13.91], [3.2, 1.22, 7.84], [12.92, 1.47, 1.6], [7.15, 5.62, 8.5], [4.4, 8.2, 7.96], [4.28, 7.51, 2.37], [10.07, 1.7, 7.32], [1.52, 9.93, 12.19], [4.66, 11.55, 14.37], [14.36, 11.92, 6.77], [7.52, 12.98, 7.52], [1.89, 12.82, 9.27], [12.63, 13.95, 11.49], [8.04, 9.62, 11.96], [2.16, 11.33, 4.37], [14.12, 6.5, 11.69], [5.1, 9.25, 14.18], [4.8, 2.4, 4.22], [11.99, 6.27, 3.92], [12.24, 2.96, 11.74], [6.49, 10.17, 4.78], [9.91, 10.08, 8.06], [3.95, 0.22, 1.27], [13.11, 2.1, 9.73], [3.13, 3.98, 1.12], [1.71, 6.01, 6.2], [6.73, 2.51, 0.57], [5.05, 4.75, 4.45], [13.94, 8.85, 0.16], [3.12, 9.48, 5.39], [1.15, 5.36, 4.0], [7.57, 13.71, 1.13], [13.39, 13.85, 7.74], [8.59, 4.45, 3.54], [3.08, 0.63, 13.81], [8.88, 4.07, 12.62], [9.22, 1.02, 12.75], [10.25, 11.41, 0.19], [14.01, 3.16, 0.29], [4.8, 11.4, 11.03], [14.28, 2.41, 12.93], [6.0, 1.45, 11.0], [10.12, 3.76, 0.17]], "Te": [[12.27, 7.07, 7.06], [0.97, 8.43, 6.44], [10.55, 8.48, 3.58], [12.99, 12.52, 13.63], [12.89, 0.7, 5.88], [10.76, 7.09, 9.37], [2.86, 3.76, 11.29], [12.63, 10.54, 5.37], [1.33, 9.19, 9.73], [9.78, 12.15, 6.47], [10.2, 14.07, 1.06], [0.48, 1.55, 4.81], [10.9, 4.07, 6.85], [6.57, 3.23, 7.84], [1.62, 10.41, 1.06], [8.57, 11.21, 3.78], [7.82, 11.15, 0.86], [13.28, 4.24, 8.32], [9.14, 7.61, 5.79], [6.95, 0.11, 5.99], [8.49, 6.52, 13.01], [4.2, 12.06, 8.55], [10.24, 14.48, 10.81], [13.25, 11.76, 2.96], [2.91, 13.33, 5.86], [5.17, 13.74, 4.25], [10.92, 3.07, 2.79]]}}, "density": {"method": "The volume that VASP's r²SCAN+rVV10 gave after the learned potential's quench.", "known_error": "It was about 4% under the measured density in 32 chalcogenide glasses and films.", "g_per_cm3": 4.7}, "thermal_conductivity": {"method": "Calculated by the harmonic theory of Allen and Feldman, in r²SCAN+rVV10 without spin, by our plane-wave PAW DFT code. That relaxed the cell's atoms again at its volume, to 0.003 eV/Å, and found its force constants by perturbation theory, at 300 eV and Γ. They were interpolated to 4×4×4 wavevectors, with the long-ranged forces of the Born charges. A mode's diffusivity sums its couplings to the others by the heat flux, and we gave that sum's delta function a Gaussian's standard deviation of 0.32 meV, which is four spacings of the lower half of the modes. The modes have Bose–Einstein statistics, and the structure is frozen at every temperature. Anharmonicity, the long free paths of sound waves, any electrons' heat and a film's interfaces are left out.", "known_error": "It usually reads low, and it failed its check on changes. For about 35 chalcogenide glasses and films at room temperature, it gave a median of about 0.75 of the measured value, and 0.6 to 1.15 for eight in ten. Most bulk selenides read about 0.7, as did Ge₂Sb₂Te₅, the best-measured film, while one laboratory's films and two Te-rich glasses mostly read high. It followed the changes among bulk Ge–Ga–Se glasses, but among like tellurides it did worse than assuming none. Other temperatures are unchecked, and many such glasses soften or crystallise below 600 K.", "at_300_k_w_per_m_k": 0.126, "along_x_y_and_z_at_300_k_w_per_m_k": [0.124, 0.133, 0.122], "by_temperature_w_per_m_k": {"100 K": 0.118, "150 K": 0.123, "200 K": 0.125, "250 K": 0.126, "300 K": 0.126, "400 K": 0.127, "500 K": 0.127, "600 K": 0.127}}, "dielectric_response": {"method": "Perturbation theory in r²SCAN+rVV10 by our DFT code, on one shifted k-point, with the ions' part from the harmonic modes at Γ. One soft mode can dominate that part in a cell.", "known_error": "These weren't checked against measurements, and defect levels in a quenched cell's gap can inflate them. In 99 chalcogenide cells the electronic constant was a median 6% above that of a method in VASP, and the static one 9%. In this cell, the program warned that the k-points may be too few for this response.", "electronic_dielectric_constant": 9.59, "static_dielectric_constant": 15.2, "mean_born_charges_e": {"Ge": 2.46, "Se": -0.56, "Te": 0.63}}, "notes_on_the_results": {"remarks": ["One melt gave no relaxation. The relaxation stalled."]}, "run_times": ["r²SCAN+rVV10 relaxation, perturbation theory with a field and Allen–Feldman sums in our DFT code (100 atoms): 2,814 s on 16 vCPUs (AMD EPYC)."]}